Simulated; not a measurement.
{"step": "(CH3)3CNH2* → (CH3)3CNH* + H*", "covered_by": "(EtCp)*, 4 in the cell, or 2.3 a nm²", "abbreviations": {"EtCp": "ethylcyclopentadienyl, C7H9"}, "face": "Mo(110)", "about": "Part of a network of reactions for the thermal atomic layer deposition of Mo on itself. The slab was cut from the crystal at rev-vdW-DF2's lattice (a = 3.149 Å), and is 6.7 Å thick, with its lowest 50% of atoms held. In rev-vdW-DF2's tests of this slab with Cl, CO and an adatom, a finer k-mesh than the energies' moved an energy of adsorption by up to 0.03 eV (1.5%), a wider cell (where the site was the same) by 0.02 eV (0.8%), and more held layers by 0.02 eV (0.9%), where the percentages are of those energies' mean size. ", "method": "Plane-wave PAW DFT in our DFT code. rev-vdW-DF2 made the structures and vibrations, from starts that learned potentials proposed, and r²SCAN+rVV10, optB88-vdW and RPBE are single points on those structures. optB88-vdW is close kin to rev-vdW-DF2, so their agreement shows little. RPBE has no dispersion, so it binds large fragments too weakly, to the slab and to each other. A star marks what is adsorbed. Energies are electronic, with no zero-point energy unless they say so. PET-MAD ran with D3 dispersion. The slab is Mo100, with its lowest 50 atoms held, in a cell of 1.75 nm² by 25 Å, with a dipole correction. Its k-mesh is 2×2 shifted for structures and 3×3 for energies, which are extrapolated from a Gaussian smearing of 0.2 eV. Each energy had a search for lower electronic states. rev-vdW-DF2's also tested for a magnet, and the other methods have spin only where it found one. In a bond or a structure the slab's atoms are marked (s) and the layer's (l), and z is from the slab's highest atom under the layer alone. Atoms count as bonded within 1.22 times the sum of their covalent radii plus 0.1 Å, and hollows of different stacking aren't told apart. Wavenumbers are with the slab held still, so by the reduced mass the stretch of a bond to one of its atoms is too low, by up to about half where that atom is much the lighter. The layer is held still too, so the stretch of a heavy atom's bond to one of its light atoms can be several times too low. The layer's copies are spectators, and whatever the equation names is added to them. Every structure has that same count, which stay whole on the slab but are arranged anew, and its energy is taken against the layer alone, as its own search arranged it, which needn't be the lowest way. What is added can squeeze the spectators into the rest of a small cell, which can cost more than on a wide face at this coverage. Only a metal atom that is added, bare or in a complex, may bond to spectators, and not if one of its ligands is their like. Any other bond to one counts as another species, and so as another step. Whether such a layer would form, or last at a process's temperature, isn't tested here. Each reactant and product is at its lowest found, in a cell of its own with the whole layer.", "the_layer_alone_in_rev-vdW-DF2": {"copies_by_their_bonds": {"C to 1 Mo; C to 2 Mo (×4)": 3, "C to 1 Mo (×2); C to 2 Mo; C to 3 Mo (×2)": 1}}, "search": "The learned potential PET-MAD began 18 scans and 40 guesses with the bonds half made, tried tops in 64 further arrangements of the spectators, and refined the lowest. DFT tried 3 of its lowest paths, and a lower one may exist. Moves between sites, of the spectators too, are taken to be faster than the step.", "known_errors": ["Against 15 barriers of small molecules on Ru, Rh, Ir and NiAl, derived from measurements (three are those of functionals that match molecular beams, one of them RPBE), the mean absolute error was 0.41 eV (46% of the mean size) in rev-vdW-DF2, 0.50 (55%) in r²SCAN+rVV10, 0.35 (39%) in optB88-vdW and 0.16 (18%) in RPBE. On average rev-vdW-DF2 put the 7 from the gas 0.56 eV (77%) too low, the 5 splittings on the surface 0.29 eV (31%) too low and the 3 recombinations 0.28 eV (22%) too high. In rev-vdW-DF2, 29 differences between them of over 0.2 eV (0.87 on average) were 58% off, and 86% had the right sign. So rev-vdW-DF2 missed our pass mark (0.2 eV and 25%, with differences under 50% off and 85% right in sign). RPBE met it. Trends between faces are barely tested. No measured case had a halogen, a precursor or a large ligand, or was on Mo or a silicide.", "That check is of clean faces. Among spectators only two values were checked, water's binding among O on Ru and CO's barrier to burning among O on Rh (with 0.44 of a layer, against the measured 0.5), and the mean absolute error was 0.18 eV (20% of the mean size) in rev-vdW-DF2, 0.33 (37%) in r²SCAN+rVV10, 0.18 (21%) in optB88-vdW and 0.27 (30%) in RPBE. These are too few for a pass.", "A lower arrangement may exist. A fragment that is no step's reactant has seldom had such a start.", "Of 161 random states and tops on covered faces, a search twice as long from another seed found one lower by over 0.1 eV for 29 (18%), by 1.12 eV at most, and only a higher one for 25. It found one for 1 of the 2 that had none.", "In 14 random cases with no spin in the narrower cells, VASP's r²SCAN+rVV10 gave the saddles' heights over their two ends within 0.008 eV of this program's on average (1.0% of their mean size), and 0.04 eV at worst."], "outcome": "The top is a saddle that was converged on DFT's forces, with a negative curvature along its mode. DFT relaxations from its two sides gave the structures before and after it. Those could stop at 0.05 eV/Å, so either may be a shelf and no true minimum.", "top_above_the_reactants_eV": {"covered": {"rev-vdW-DF2": 0.74, "r²SCAN+rVV10": 0.77, "optB88-vdW": 0.78, "RPBE": 1.13, "range": "0.39 eV, 46% of their mean size (0.04 eV without RPBE)"}, "clean": {"rev-vdW-DF2": 0.67, "r²SCAN+rVV10": 0.68, "optB88-vdW": 0.75, "RPBE": 0.92}}, "top_above_the_free_molecule_eV": {"covered": {"rev-vdW-DF2": 0.0, "r²SCAN+rVV10": -0.08, "optB88-vdW": -0.15, "RPBE": 1.69, "range": "1.84 eV, 383% of their mean size (0.15 eV without RPBE)", "signs": "differ, but only by RPBE's"}, "clean": {"rev-vdW-DF2": -0.67, "r²SCAN+rVV10": -0.81, "optB88-vdW": -0.65, "RPBE": 0.56}}, "rise_of_the_top_from_the_clean_face_eV": {"rev-vdW-DF2": 0.66, "r²SCAN+rVV10": 0.73, "optB88-vdW": 0.51, "RPBE": 1.13, "range": "0.62 eV, 82% of their mean size (0.22 eV without RPBE)", "signs": "agree"}, "rates": {"about": "By transition-state theory, at kT/h over the highest in free energy of the top and the two sides, with no tunnelling, diffusion or count of equivalent paths. Where two fragments meet, a constant is per site, and is to be multiplied by both coverages. The adsorbate's atoms vibrate harmonically on a rigid slab, with imaginary modes and those under 50 cm⁻¹ raised to that, which understates the entropy of what is loosely bound. They leave out the layer's own vibrations and the entropy of its arrangements. The products apart have no energy here, so no rise to them is counted.", "°C": [200, 300, 400], "forward": {"rev-vdW-DF2_zero_point_change_to_the_top_eV": -0.19, "rev-vdW-DF2_prefactor_over_the_top_at_300_°C_per_s": "2.7e+12", "log10_rate_constant_per_s": {"rev-vdW-DF2": [6.5, 7.5, 8.3], "r²SCAN+rVV10": [6.2, 7.3, 8.1], "optB88-vdW": [6.1, 7.2, 8.1], "RPBE": [2.3, 4.1, 5.4], "range": [4.2, 3.4, 2.9], "range_without_RPBE": [0.4, 0.3, 0.2]}}, "from_the_gas": {"about": "Of an ideal gas that is trapped at every collision, and then either leaves or takes this step, on 15 sites a nm². It assumes a free way to where the path begins, which may be a ready hole in the layer, so the real chance may be orders of magnitude lower.", "collisions_per_site_and_s_at_10_Pa": [9400.0, 8600.0, 7900.0], "log10_chance_per_collision_if_the_way_in_is_free": {"rev-vdW-DF2": [-4.2, -4.3, -4.3], "r²SCAN+rVV10": [-3.4, -3.6, -3.8], "optB88-vdW": [-2.6, -3.0, -3.2], "RPBE": [-22.2, -19.2, -17.0], "range": [19.6, 16.2, 13.8], "range_without_RPBE": [1.6, 1.3, 1.1]}}}, "in_rev-vdW-DF2": {"apart": {"(CH3)3CNH2*": "N to 1 Mo", "H*": "H to 3 Mo"}, "along_the_path": {"before": {"eV_against_the_top_on_the_structures_mesh": -0.69, "parting_N14–H15_Å": 1.03, "bonded": "N to 1 Mo"}, "top": {"eV_against_the_top_on_the_structures_mesh": 0.0, "parting_N14–H15_Å": 1.38, "bonded": "N to 2 Mo; H to 1 Mo"}, "after": {"eV_against_the_top_on_the_structures_mesh": -1.54, "parting_N14–H15_Å": 2.95, "bonded": "N to 2 Mo; H to 3 Mo"}}, "at_the_top": {"bonds_to_the_slab_Å": {"N14–Mo(s)": [2.28, 2.47], "H15–Mo(s)": [1.89]}, "own_bonds_Å": {"C1–C5": 1.53, "C5–C6": 1.53, "C5–C10": 1.53, "C5–N14": 1.52}, "bader_charge_e": -0.35, "bader_charges_e": {"C1": 0.01, "C5": 0.32, "C6": 0.02, "C10": 0.0, "N14": -1.05}, "work_function_eV": {"the_layer_alone": 3.34, "with_it": 3.25}, "wavenumbers_cm-1": "1314i 78 98 136 147 177 202 284 308 333 373 389 434 469 494 528 736 823 856 901 930 953 997 1010 1128 1162 1206 1296 1340 1347 1370 1417 1424 1436 1442 1447 1460 1602 2872 2925 2929 2986 2994 2998 3006 3008 3021 3276", "to_the_nearest_spectators_Å": ["H13–H(l) 1.78", "H8–H(l) 2.00", "H11–H(l) 2.01"], "structure_Å": "C1 0.00 0.00 4.21; H2 0.10 0.40 5.23; H3 0.13 -1.09 4.26; H4 -1.02 0.22 3.86; C5 1.04 0.65 3.29; C6 2.44 0.25 3.73; H7 2.61 0.54 4.78; H8 3.20 0.75 3.10; H9 2.58 -0.84 3.64; C10 0.87 2.17 3.37; H11 1.17 2.68 2.44; H12 1.48 2.58 4.19; H13 -0.18 2.43 3.58; N14 0.84 0.15 1.87; H15 -0.25 0.92 1.52; H16 0.65 -0.86 1.98; Mo(s) -0.64 0.03 -0.11; Mo(s) 2.08 -0.02 -0.03; H(l) -1.11 3.38 2.39; H(l) 4.30 -0.74 2.34; H(l) 3.18 2.83 2.50"}}, "notes": ["Some of the clean face's values are from a cell of another width.", "In RPBE the reactant lies above the free molecule at this structure, so barriers and rates from that state mean little there."], "doubts": ["The barrier to getting through the layer from the gas has no estimate here, and may be what limits this step."], "run_times": ["a search for a fragment's layers with the learned potential PET-MAD (244 atoms): 8,285 s on 16 vCPUs (AMD EPYC).", "anneals by molecular dynamics, and relaxations with a learned potential, and not DFT (164 atoms): 132 s on one shared H100.", "relaxations with a learned potential, and not DFT (164 atoms): 2 s on one shared H100.", "rev-vdW-DF2 relaxation of a slab in our DFT code, 4 runs (164 atoms): 325 to 925 s each on 16 vCPUs (AMD EPYC).", "a run of our DFT code that needed more memory, 2 runs (164 to 180 atoms): 300 to 347 s each on 16 vCPUs (AMD EPYC).", "rev-vdW-DF2 single point on a slab in our DFT code, with a search for lower electronic states, 2 runs (164 to 180 atoms): 291 to 299 s each on 32 vCPUs (AMD EPYC).", "a search for a fragment's poses with the learned potential PET-MAD (116 atoms): 726 s on 16 vCPUs (AMD EPYC).", "a search for a step's saddles with the learned potential PET-MAD, 2 runs (116 to 180 atoms): 1,632 to 2,084 s each on 16 vCPUs (AMD EPYC, Intel Xeon).", "a search for a fragment's poses among spectators with the learned potential PET-MAD (180 atoms): 1,083 s on 16 vCPUs (AMD EPYC).", "rev-vdW-DF2 search for a saddle and its ends in our DFT code, with the learned potential PET-MAD choosing the steps (180 atoms): 2,674 s on 16 vCPUs (AMD EPYC).", "rev-vdW-DF2 single point on a slab in our DFT code, with a search for lower electronic states, 2 runs (164 atoms): 218 to 1,869 s each on 16 vCPUs (Intel Xeon).", "r²SCAN+rVV10 single point on a slab in our DFT code, with a search for lower electronic states, 2 runs (164 to 180 atoms): 375 to 633 s each on 16 vCPUs (AMD EPYC, Intel Xeon).", "optB88-vdW single point on a slab in our DFT code, with a search for lower electronic states, 2 runs (164 to 180 atoms): 138 to 151 s each on 16 vCPUs (AMD EPYC).", "RPBE single point on a slab in our DFT code, with a search for lower electronic states, 2 runs (164 to 180 atoms): 207 to 348 s each on 16 vCPUs (Intel Xeon).", "rev-vdW-DF2 force constants of an adsorbate by finite differences in our DFT code, 3 runs (180 atoms): 1,108 to 2,173 s each on 16 vCPUs (AMD EPYC)."]}